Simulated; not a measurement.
{"formula": "YbNi2", "space_group": "Fd-3m", "property": "relaxed structure and formation energy", "method": {"name": "r²SCAN", "program": "our DFT code", "known_error": "On magnetic metals in our tests, it missed measured formation enthalpies by 0.08 eV per atom and volumes by 2% on average."}, "notes": ["A learned potential took the relaxation's first steps, and DFT finished it. No distortion of lower symmetry was looked for, except any that an order of spins or orbitals brings, so the crystal may be unstable against one.", "The values with spin–orbit coupling rest on a further run, with no atom moved and the spins started along c. All the others leave it out. In our tests on six compounds, our DFT code and VASP differed by 0.01 eV per atom on average in the coupling's effect on the formation energy.", "The hull is built from a list of measured and predicted phases of these elements, in the same method. Most of those were relaxed by a learned potential and then loosely by DFT, which in a few left the potential's cell as it was.", "In our tests the cohesive energies of 22 transition metals missed by 0.4 eV per atom on average, and a compound carries its elements' errors in proportion.", "The states at the Fermi level are averaged over about 0.1 eV.", "The formation energy is relative to fcc Yb and ferromagnetic fcc Ni.", "r²SCAN binds trivalent Yb too weakly, by about 0.6 eV for each Yb atom beyond its usual error, and divalent YbCl₂ by 0.4, in our tests against measurement. It also puts Yb's filled 4f levels too high, which narrows the gap of a compound of divalent Yb or closes it."], "caution": "Some of these results are doubtful; see the notes after them.", "structure": {"origin_choice": 2, "cell": {"a": 7.051}, "sites": [["Yb", "8a", 0.125, 0.125, 0.125], ["Ni", "16d", 0.5, 0.5, 0.5]], "relaxed_in": "r²SCAN", "before_relaxation": {"source": "a measured one from the Crystallography Open Database", "space_group": "Fd-3m", "origin_choice": 2, "cell": {"a": 7.099}, "sites": [["Yb", "8a", 0.125, 0.125, 0.125], ["Ni", "16d", 0.5, 0.5, 0.5]]}}, "values": {"formation_energy_eV_per_atom": -0.316, "energy_above_hull_meV_per_atom": 0, "cohesive_energy_eV_per_atom": 4.09, "band_gap_eV": 0.0, "states_at_fermi_level_per_eV_per_atom": 1.66, "unenhanced_sommerfeld_coefficient_mJ_per_K2_per_mol_of_atoms": 3.9, "density_g_per_cm3": 11.01, "volume_Å3_per_atom": 14.61, "magnetic_order": "ferromagnetic", "kind_of_order_is_decided_in_this_method": true, "net_moment_μB_per_formula_unit": 0.63, "formation_energy_with_spin_orbit_eV_per_atom": -0.349, "band_gap_with_spin_orbit_eV": 0.0, "states_at_fermi_level_with_spin_orbit_per_eV_per_atom": 2.73, "dimensions_of_bonding": 3, "is_polar": false, "nearest_neighbours_Å": {"Ni–Ni": 2.49, "Yb–Ni": 2.92}, "neighbours": {"Yb": "12 Ni at 2.92 Å and 4 Yb at 3.05 Å", "Ni": "6 Ni at 2.49 Å and 6 Yb at 2.92 Å [icosahedron]"}, "lowest_mixture_of_other_formulas": [{"formula": "Yb2Ni3", "space_group": "Cmce", "share_of_atoms": 0.556, "formation_energy_eV_per_atom": -0.287, "structure_is_by_analogy": true}, {"formula": "YbNi3", "space_group": "R-3m", "share_of_atoms": 0.444, "formation_energy_eV_per_atom": -0.274, "structure_is_from": "the Materials Project"}], "energy_above_that_mixture_meV_per_atom": -35}, "measured": ["Measured at an unlisted temperature: a = 7.099 Å (Palenzona and Cirafici, Journal of the Less-Common Metals 33, 361, 1973; COD 1538937). The relaxed volume is 2.0% smaller.", "The measured magnetic order of its Yb atoms is ferromagnetic, down to 2 K, by magnetic susceptibility, on a polycrystal (Olicón et al., arXiv:1806.08881, 2018).", "The measured Curie temperature of its Yb atoms is 9 K, by SQUID magnetometry, on a polycrystal (Olicón et al., arXiv:1806.08881, 2018).", "The measured effective moment of the f ion is 4.65 μB, fitted from 150 to 300 K, from a Curie–Weiss fit, on a polycrystal (Olicón et al., arXiv:1806.08881, 2018).", "The measured Sommerfeld coefficient is 573 mJ/K² per mole of formula units, at a low temperature (quoted by Olicón et al., arXiv:1806.08881, 2018).", "A real order can be non-collinear, or repeat over a longer distance than any of the few arrangements that are calculated.", "Measured: Sommerfeld coefficient 191 mJ/(K² mol of atoms) (at a low temperature).", "Measured: formation enthalpy -96.01 kJ/mol (Knudsen effusion vapour pressures).", "Measured: volume 14.91 Å³/atom (diffraction)."], "notes_on_the_results": {"notes": ["Learned potentials relaxed some other structures of this formula and put them higher, and DFT didn't calculate them, so one may still be lower. The nearest is in space group P6_3/mmc, and is estimated to lie about 20 meV per atom higher.", "The relaxed crystal is itself among the listed phases, one from the Materials Project, and the Materials Project or the COD lists a sample in its space group.", "DFT often gives a metal weak moments that the real one lacks, so this one's may not be real.", "Spin–orbit coupling's change in the states at the Fermi level is so large that it may come from a sharp peak in the density of states, and is then unreliable."]}, "run_times": {"relaxation_and_ground_state": ["Our DFT code, r²SCAN single point, 8 runs: from 7 s (6 atoms, 8×8×8 k-mesh, light settings) to 6.9 min (12 atoms, 256 k-points, spin-polarised, light settings) on 4 vCPUs (AMD EPYC), summing to 14 min.", "Our DFT code, r²SCAN single point (6 atoms, 8×8×8 k-mesh, spin-polarised, light settings): 56 s on 16 vCPUs (AMD EPYC).", "Our DFT code, r²SCAN relaxation, 2 runs (6 atoms, 432 k-points, spin-polarised, 4 steps): 74 to 82 s each on 4 vCPUs (AMD EPYC).", "Our DFT code, r²SCAN single point with band energies (6 atoms, 1,024 k-points, bands at 96 k-points, spin-polarised): 82 s on 4 vCPUs (AMD EPYC).", "Our DFT code, r²SCAN single point with density of states (6 atoms, 6×6×6 k-mesh, 12×12×12 k-mesh for the density of states, spin-polarised): 35 s on 4 vCPUs (AMD EPYC).", "Our DFT code, r²SCAN+SOC single point with density of states (6 atoms, 6×6×6 k-mesh, 12×12×12 k-mesh for the density of states): 1.7 min on 16 vCPUs (AMD EPYC).", "Together these used 2.0 vCPU-hours."]}}